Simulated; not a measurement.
{"material": "SrGe on 4H-SiC(0001)", "family": "contacts to silicon carbide", "design": {"semiconductor": "4H-SiC", "face": "(0001)", "contact": "SrGe"}, "name": "SrGe on 4H-SiC(0001)", "semiconductor": "4H-SiC", "semiconductor_face": "(0001)", "contact": "SrGe", "contact_structure": "relaxed from COD 2311053", "contact_space_group": "Cmcm", "spin": "none, so any magnetic order is left out", "terminating_element": null, "segregated_element": null, "method": "Periodic cells of alternating semiconductor and contact, each with two interfaces and its own orientation of the contact, which takes the strain. The learned potential PET-MAD chose each cell's endings and arrangement. Our DFT code then relaxed all but the semiconductor's middle in r²SCAN (PAW, 480 eV). A barrier joins r²SCAN's Fermi level to the bulk's HSE06 band edges through the electrostatic potential in that middle, with spin–orbit coupling in the valence edge. It is the named face's, and the interface energy is the mean of that face's and the opposite one's. The interface energy is against the bulk semiconductor and the strained contact, whose strain energy is the learned potential's, at the chemical potentials given, which are in the middle of any range that is left free, and against the pure element for any added atoms. That with no reservoir has each cell at the potentials that favour it least, of those that the two crystals allow. A relaxation has settled once its forces are under 0.12 eV/Å and the next step promises under 0.03 eV, or once they are under 0.35 eV/Å and two steps have gained under 0.03 eV.", "check_against_measurements": {"summary": "This method failed its comparison with measurements on such contacts. Against 8 published barriers of cleanly laid or reacted contacts on bare 6H-SiC, it was 0.39 eV off (root mean square), and 0.18 eV too high on average. Seven more, on oxygen-covered 3C-SiC, were 0.71 eV too low. Over all 15, the difference between two contacts was 0.51 eV off, which is worse than the 0.41 eV of predicting none, and had the right sign in only 12 of 23 pairs that differ by 0.2 eV or more. Most compounds, and interface energies, are unchecked. The calculated gaps are 0.11 to 0.14 eV under the measured ones in Hara's thesis (Kyoto University). So these values are this method's, and aren't known to be a real contact's.", "properties": {}}, "notes": ["with one cell, the barrier is that of the arrangement found, and another search could give a different one", "on this polar face the barrier is rough, as the potential's slope in the semiconductor's middle is followed in a straight line to the face", "every interface is clean and at 0 K; the search lets the outer 3 to 4 Å of each crystal mix, which for a reactive metal can take up most or all of the contact, as that may be only 11 Å thick", "the search is short and can miss the lowest arrangement, and the barriers have no image lowering or band bending", "the k-mesh is shifted to leave out the zone's centre, so states at a band's very edge aren't sampled; a negative barrier means that the Fermi level lies in the band, and its size is rough", "VASP supplied the band edges' small steps from the k-mesh to the true extrema, and the spin–orbit shift", "the search could add or remove outer atoms, so the element that meets the contact needn't be the one that usually ends this face"], "electron_barrier_eV": 0.63, "hole_barrier_eV": 2.5, "hse06_band_gap_eV": 3.14, "interface_energy_J_per_m2": 1.95, "interface_energy_with_no_reservoir_J_per_m2": 2.54, "values_are": "means over the cells", "cells_without_a_result": 0, "barrier_standard_error_eV": 0.27, "barrier_standard_error_is": "from the 0.27 eV by which such a contact's cells usually scatter", "chemical_potentials_against_the_elements_eV": {"Si": -0.36, "C": -0.36, "Sr": -0.73, "Ge": -0.73}, "cells": [{"contact_face": "(010)", "contact_strains_percent": [-4.5, -4.6], "area_angstrom2": 73.7, "formula": "C72Ge19Si79Sr23", "electron_barrier_eV": 0.63, "hole_barrier_eV": 2.5, "interface_energy_J_per_m2": 1.95, "rough_electron_barrier_at_the_opposite_face_eV": 2.58, "k_mesh": [4, 4, 1], "largest_force_eV_per_angstrom": 0.086, "relaxation_settled": true, "thickest_mixed_layer_angstrom": 1.1, "contact_atoms": 42, "contact_atoms_over_3.6_angstrom_from_the_semiconductors": 29, "structure_from_the_learned_potential": {"lattice_angstrom": [[9.227, 0.0, 0.0], [-4.614, 7.991, 0.0], [1.0, 1.783, 38.588]], "species": ["Sr", "Sr", "Sr", "Sr", "Si", "Sr", "Sr", "Sr", "Si", "Si", "Si", "Si", "Si", "C", "C", "C", "C", "C", "C", "C", "C", "C", "Si", "Si", "Si", "Si", "Si", "Si", "Si", "Si", "Si", "C", "C", "C", "C", "C", "C", "C", "C", "C", "Si", "Si", "Si", "Si", "Si", "Si", "Si", "Si", "Si", "C", "C", "C", "C", "C", "C", "C", "C", "C", "Si", "Si", "Si", "Si", "Si", "Si", "Si", "Si", "Si", "C", "C", "C", "C", "C", "C", "C", "C", "C", "Si", "Si", "Si", "Si", "Si", "Si", "Si", "Si", "Si", "C", "C", "C", "C", "C", "C", "C", "C", "C", "Si", "Si", "Si", "Si", "Si", "Si", "Si", "Si", "Si", "C", "C", "C", "C", "C", "C", "C", "C", "C", "Si", "Si", "Si", "Si", "Si", "Si", "Si", "Si", "Si", "C", "C", "C", "C", "C", "C", "C", "C", "C", "Si", "Si", "Si", "Si", "Si", "Si", "Si", "Si", "Si", "C", "C", "C", "C", "C", "C", "C", "C", "C", "Si", "Si", "Si", "Si", "Si", "Si", "Si", "Si", "Si", "Si", "Ge", "Ge", "Ge", "Sr", "Sr", "Sr", "Sr", "Sr", "Sr", "Sr", "Sr", "Ge", "Ge", "Ge", "Ge", "Ge", "Ge", "Ge", "Ge", "Sr", "Sr", "Sr", "Sr", "Sr", "Sr", "Sr", "Sr", "Ge", "Ge", "Ge", "Ge", "Ge", "Ge", "Ge", "Ge"], "cartesian_positions_angstrom": [[0.139, 6.984, -13.494], [8.112, 0.956, -13.354], [2.604, 2.82, -13.223], [6.014, 4.799, -13.098], [-0.737, 5.682, -11.071], [-3.402, 7.442, -10.258], [0.51, 2.975, -10.038], [2.4, 5.999, -10.144], [4.893, 4.169, -9.833], [3.424, 1.681, -9.82], [5.974, 1.854, -9.787], [-0.301, 7.492, -9.664], [-2.059, 4.609, -9.594], [4.614, 4.408, -7.92], [1.509, 4.451, -7.922], [3.094, 1.79, -7.913], [3.084, 7.087, -7.892], [6.154, 1.771, -7.879], [0.015, 1.773, -7.86], [-0.005, 7.133, -7.856], [-3.07, 7.1, -7.791], [-1.563, 4.43, -7.827], [7.735, 0.854, -7.333], [4.614, 6.237, -7.292], [1.519, 0.876, -7.272], [3.027, 3.579, -7.306], [-1.572, 6.246, -7.233], [1.562, 6.203, -7.261], [0.023, 3.538, -7.227], [4.62, 0.911, -7.209], [6.132, 3.527, -7.203], [1.532, 6.217, -5.35], [4.614, 0.893, -5.332], [3.073, 3.553, -5.376], [4.61, 6.198, -5.353], [7.686, 0.886, -5.369], [6.146, 3.545, -5.329], [-1.525, 6.21, -5.332], [1.55, 0.897, -5.343], [-0.005, 3.556, -5.334], [3.078, 7.105, -4.748], [6.166, 1.764, -4.724], [4.603, 4.44, -4.73], [-3.079, 7.102, -4.745], [-0.004, 1.768, -4.744], [-1.537, 4.441, -4.721], [0.004, 7.099, -4.724], [3.07, 1.784, -4.729], [1.538, 4.442, -4.737], [3.076, 7.103, -2.836], [6.152, 1.776, -2.836], [4.614, 4.44, -2.836], [-3.076, 7.103, -2.836], [0.0, 1.776, -2.836], [-1.538, 4.44, -2.836], [0.0, 7.103, -2.836], [3.076, 1.776, -2.836], [1.538, 4.44, -2.836], [0.0, 0.0, -2.205], [7.69, 2.664, -2.205], [6.152, 5.327, -2.205], [-1.538, 7.991, -2.205], [1.538, 2.664, -2.205], [0.0, 5.327, -2.205], [1.538, 7.991, -2.205], [4.614, 2.664, -2.205], [3.076, 5.327, -2.205], [0.0, 0.0, -0.312], [7.69, 2.664, -0.312], [6.152, 5.327, -0.312], [-1.538, 7.991, -0.312], [1.538, 2.664, -0.312], [0.0, 5.327, -0.312], [1.538, 7.991, -0.312], [4.614, 2.664, -0.312], [3.076, 5.327, -0.312], [3.076, 7.103, 0.312], [6.152, 1.776, 0.312], [4.614, 4.44, 0.312], [-3.076, 7.103, 0.312], [0.0, 1.776, 0.312], [-1.538, 4.44, 0.312], [0.0, 7.103, 0.312], [3.076, 1.776, 0.312], [1.538, 4.44, 0.312], [3.076, 7.103, 2.199], [6.152, 1.776, 2.199], [4.614, 4.44, 2.199], [-3.076, 7.103, 2.199], [0.0, 1.776, 2.199], [-1.538, 4.44, 2.199], [0.0, 7.103, 2.199], [3.076, 1.776, 2.199], [1.538, 4.44, 2.199], [1.538, 6.215, 2.83], [4.614, 0.888, 2.83], [3.076, 3.552, 2.83], [4.614, 6.215, 2.83], [7.69, 0.888, 2.83], [6.152, 3.552, 2.83], [-1.538, 6.215, 2.83], [1.538, 0.888, 2.83], [0.0, 3.552, 2.83], [1.533, 6.214, 4.732], [4.614, 0.896, 4.735], [3.082, 3.55, 4.735], [4.612, 6.217, 4.737], [7.69, 0.886, 4.736], [6.149, 3.551, 4.733], [-1.531, 6.217, 4.728], [1.537, 0.889, 4.729], [0.004, 3.557, 4.728], [3.063, 7.097, 5.348], [6.154, 1.775, 5.354], [4.614, 4.444, 5.354], [-3.067, 7.101, 5.336], [0.001, 1.786, 5.336], [-1.541, 4.438, 5.334], [0.002, 7.117, 5.346], [3.07, 1.774, 5.354], [1.55, 4.436, 5.346], [-3.062, 7.096, 7.23], [-0.0, 1.794, 7.231], [-1.542, 4.439, 7.228], [0.004, 7.129, 7.253], [1.561, 4.432, 7.253], [3.061, 1.768, 7.263], [3.053, 7.092, 7.258], [6.157, 1.779, 7.268], [4.618, 4.446, 7.269], [4.613, 7.992, 7.766], [0.007, 5.333, 7.782], [4.6, 2.658, 7.857], [-3.063, 5.331, 7.87], [-1.53, 2.676, 7.869], [1.533, 2.662, 7.892], [-1.544, 7.99, 7.893], [6.149, 0.015, 7.905], [3.086, 5.321, 7.905], [4.604, 7.987, 9.598], [0.017, 5.339, 9.616], [4.579, 2.646, 9.724], [-3.047, 5.335, 9.825], [-1.52, 2.688, 9.825], [1.519, 2.66, 9.86], [-1.553, 7.98, 9.862], [6.154, 0.032, 9.923], [3.104, 5.314, 9.925], [-0.015, 1.686, 10.352], [-3.163, 7.139, 10.355], [1.478, 4.475, 10.4], [-0.002, 7.037, 10.4], [-1.447, 4.494, 10.411], [3.138, 7.141, 10.399], [4.698, 4.356, 10.435], [6.12, 1.892, 10.435], [3.082, 1.782, 10.513], [0.325, 5.525, 12.354], [4.374, 7.858, 12.441], [5.6, 3.24, 12.594], [3.229, 1.873, 12.93], [3.253, 4.971, 13.291], [5.925, 0.349, 13.298], [0.005, 2.752, 13.432], [-2.233, 6.648, 13.442], [4.068, 7.689, 16.072], [6.282, 3.639, 15.998], [2.921, 1.699, 16.029], [0.563, 5.663, 16.105], [-0.012, 2.681, 16.842], [-2.307, 6.662, 16.841], [3.457, 4.7, 16.849], [5.786, 0.663, 16.853], [7.501, 1.671, 18.467], [5.187, 5.683, 18.465], [1.725, 3.686, 18.463], [-0.569, 7.665, 18.47], [-1.169, 4.671, 19.283], [1.165, 0.686, 19.282], [2.306, 6.67, 19.301], [4.609, 2.682, 19.28], [7.5, 1.658, 21.922], [5.194, 5.702, 21.971], [1.739, 3.668, 21.948], [-0.595, 7.664, 21.978], [-1.123, 4.665, 22.655], [1.13, 0.68, 22.802], [2.329, 6.666, 22.774], [4.583, 2.69, 22.695], [6.354, 3.721, 24.212], [4.053, 7.651, 24.424], [0.605, 5.646, 24.321], [2.821, 1.68, 24.373]]}, "structure_relaxed_in_r2scan": {"lattice_angstrom": [[9.227, 0.0, 0.0], [-4.614, 7.991, 0.0], [1.279, 1.64, 38.532]], "species": ["Sr", "Sr", "Sr", "Sr", "Si", "Sr", "Sr", "Sr", "Si", "Si", "Si", "Si", "Si", "C", "C", "C", "C", "C", "C", "C", "C", "C", "Si", "Si", "Si", "Si", "Si", "Si", "Si", "Si", "Si", "C", "C", "C", "C", "C", "C", "C", "C", "C", "Si", "Si", "Si", "Si", "Si", "Si", "Si", "Si", "Si", "C", "C", "C", "C", "C", "C", "C", "C", "C", "Si", "Si", "Si", "Si", "Si", "Si", "Si", "Si", "Si", "C", "C", "C", "C", "C", "C", "C", "C", "C", "Si", "Si", "Si", "Si", "Si", "Si", "Si", "Si", "Si", "C", "C", "C", "C", "C", "C", "C", "C", "C", "Si", "Si", "Si", "Si", "Si", "Si", "Si", "Si", "Si", "C", "C", "C", "C", "C", "C", "C", "C", "C", "Si", "Si", "Si", "Si", "Si", "Si", "Si", "Si", "Si", "C", "C", "C", "C", "C", "C", "C", "C", "C", "Si", "Si", "Si", "Si", "Si", "Si", "Si", "Si", "Si", "C", "C", "C", "C", "C", "C", "C", "C", "C", "Si", "Si", "Si", "Si", "Si", "Si", "Si", "Si", "Si", "Si", "Ge", "Ge", "Ge", "Sr", "Sr", "Sr", "Sr", "Sr", "Sr", "Sr", "Sr", "Ge", "Ge", "Ge", "Ge", "Ge", "Ge", "Ge", "Ge", "Sr", "Sr", "Sr", "Sr", "Sr", "Sr", "Sr", "Sr", "Ge", "Ge", "Ge", "Ge", "Ge", "Ge", "Ge", "Ge"], "cartesian_positions_angstrom": [[0.047, 7.205, -13.43], [8.005, 1.195, -13.296], [2.528, 3.074, -13.203], [5.958, 5.049, -13.111], [-0.78, 5.706, -11.104], [-3.527, 7.519, -10.136], [0.513, 3.051, -10.008], [2.327, 6.003, -10.128], [4.806, 4.151, -9.79], [3.425, 1.798, -9.783], [6.106, 1.687, -9.766], [-0.231, 7.567, -9.705], [-2.092, 4.53, -9.652], [4.603, 4.408, -7.895], [1.504, 4.461, -7.916], [3.096, 1.807, -7.888], [3.095, 7.089, -7.9], [6.169, 1.756, -7.868], [0.021, 1.768, -7.87], [-0.009, 7.141, -7.875], [-3.07, 7.101, -7.779], [-1.567, 4.42, -7.861], [7.744, 0.85, -7.309], [4.609, 6.23, -7.276], [1.526, 0.887, -7.259], [3.02, 3.589, -7.278], [-1.564, 6.237, -7.249], [1.558, 6.219, -7.263], [0.018, 3.537, -7.227], [4.62, 0.907, -7.204], [6.136, 3.526, -7.208], [1.531, 6.224, -5.353], [4.618, 0.892, -5.328], [3.068, 3.555, -5.36], [4.615, 6.198, -5.347], [7.69, 0.884, -5.359], [6.148, 3.545, -5.332], [-1.524, 6.205, -5.343], [1.552, 0.9, -5.338], [-0.005, 3.556, -5.336], [3.079, 7.104, -4.745], [6.168, 1.767, -4.724], [4.602, 4.438, -4.73], [-3.073, 7.102, -4.747], [-0.004, 1.771, -4.741], [-1.535, 4.44, -4.724], [0.0, 7.098, -4.726], [3.074, 1.786, -4.727], [1.535, 4.449, -4.737], [3.076, 7.103, -2.836], [6.152, 1.776, -2.836], [4.614, 4.44, -2.836], [-3.076, 7.103, -2.836], [0.0, 1.776, -2.836], [-1.538, 4.44, -2.836], [0.0, 7.103, -2.836], [3.076, 1.776, -2.836], [1.538, 4.44, -2.836], [0.0, 0.0, -2.205], [7.69, 2.664, -2.205], [6.152, 5.327, -2.205], [-1.538, 7.991, -2.205], [1.538, 2.664, -2.205], [0.0, 5.327, -2.205], [1.538, 7.991, -2.205], [4.614, 2.664, -2.205], [3.076, 5.327, -2.205], [0.0, 0.0, -0.312], [7.69, 2.664, -0.312], [6.152, 5.327, -0.312], [-1.538, 7.991, -0.312], [1.538, 2.664, -0.312], [0.0, 5.327, -0.312], [1.538, 7.991, -0.312], [4.614, 2.664, -0.312], [3.076, 5.327, -0.312], [3.076, 7.103, 0.312], [6.152, 1.776, 0.312], [4.614, 4.44, 0.312], [-3.076, 7.103, 0.312], [0.0, 1.776, 0.312], [-1.538, 4.44, 0.312], [0.0, 7.103, 0.312], [3.076, 1.776, 0.312], [1.538, 4.44, 0.312], [3.076, 7.103, 2.199], [6.152, 1.776, 2.199], [4.614, 4.44, 2.199], [-3.076, 7.103, 2.199], [0.0, 1.776, 2.199], [-1.538, 4.44, 2.199], [0.0, 7.103, 2.199], [3.076, 1.776, 2.199], [1.538, 4.44, 2.199], [1.538, 6.215, 2.83], [4.614, 0.888, 2.83], [3.076, 3.552, 2.83], [4.614, 6.215, 2.83], [7.69, 0.888, 2.83], [6.152, 3.552, 2.83], [-1.538, 6.215, 2.83], [1.538, 0.888, 2.83], [0.0, 3.552, 2.83], [1.532, 6.211, 4.737], [4.613, 0.889, 4.74], [3.076, 3.549, 4.74], [4.614, 6.218, 4.736], [7.693, 0.886, 4.736], [6.151, 3.551, 4.732], [-1.527, 6.218, 4.727], [1.542, 0.89, 4.723], [0.009, 3.559, 4.727], [3.063, 7.095, 5.343], [6.153, 1.774, 5.348], [4.613, 4.441, 5.347], [-3.061, 7.105, 5.327], [0.01, 1.788, 5.327], [-1.536, 4.44, 5.329], [0.002, 7.11, 5.36], [3.069, 1.771, 5.358], [1.545, 4.438, 5.362], [-3.054, 7.109, 7.211], [0.015, 1.792, 7.211], [-1.538, 4.439, 7.215], [0.004, 7.113, 7.277], [1.55, 4.438, 7.279], [3.062, 1.768, 7.272], [3.054, 7.091, 7.246], [6.153, 1.774, 7.248], [4.612, 4.44, 7.248], [4.613, 7.991, 7.753], [-0.009, 5.322, 7.854], [4.604, 2.658, 7.861], [-3.068, 5.339, 7.834], [-1.524, 2.665, 7.834], [1.535, 2.667, 7.916], [-1.536, 7.988, 7.916], [6.154, 0.014, 7.913], [3.09, 5.324, 7.913], [4.601, 7.986, 9.571], [-0.021, 5.315, 9.719], [4.596, 2.654, 9.728], [-3.06, 5.355, 9.729], [-1.509, 2.664, 9.728], [1.531, 2.67, 9.903], [-1.537, 7.982, 9.902], [6.16, 0.028, 9.901], [3.105, 5.322, 9.902], [-0.02, 1.682, 10.326], [-3.168, 7.136, 10.327], [1.487, 4.504, 10.479], [0.029, 7.027, 10.48], [-1.557, 4.428, 10.435], [3.147, 7.145, 10.435], [4.715, 4.39, 10.39], [6.157, 1.887, 10.39], [3.111, 1.794, 10.551], [0.75, 5.77, 12.524], [4.556, 7.941, 12.36], [6.151, 3.556, 12.43], [3.266, 1.876, 12.955], [3.554, 4.983, 13.322], [6.112, 0.593, 13.327], [0.18, 2.879, 13.304], [-2.029, 6.711, 13.322], [4.289, 7.798, 15.973], [6.487, 3.744, 15.917], [3.1, 1.789, 15.963], [0.776, 5.775, 15.997], [0.187, 2.778, 16.779], [-2.104, 6.757, 16.79], [3.661, 4.804, 16.8], [5.988, 0.77, 16.807], [7.701, 1.781, 18.392], [5.397, 5.782, 18.392], [1.919, 3.791, 18.41], [-0.367, 7.758, 18.43], [-0.964, 4.766, 19.227], [1.367, 0.791, 19.231], [2.516, 6.772, 19.242], [4.807, 2.78, 19.219], [7.684, 1.75, 21.837], [5.398, 5.802, 21.878], [1.939, 3.772, 21.838], [-0.389, 7.765, 21.888], [-0.93, 4.75, 22.583], [1.325, 0.797, 22.733], [2.531, 6.765, 22.718], [4.777, 2.786, 22.642], [6.552, 3.812, 24.149], [4.27, 7.753, 24.359], [0.797, 5.722, 24.222], [3.024, 1.786, 24.287]]}}], "notes_on_the_results": {"notes": ["the search could add or remove atoms at the chemical potentials given, as if from a reservoir, and the interface energy includes what that gained; had the two crystals been their only source, with pure elements left over, the same cells would give 2.54 J/m², or less if those elements reacted in turn"]}, "run_times": ["structure search with the learned potential PET-MAD (193 atoms): 1,148 s on 16 vCPUs (AMD EPYC).", "r²SCAN relaxation in our DFT code (193 atoms): 567 s on 16 vCPUs (AMD EPYC).", "r²SCAN single point in our DFT code (193 atoms): 1,095 s on 16 vCPUs (Intel Xeon)."]}